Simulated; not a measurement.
{"formula": "Ag5BiSe5", "space_group": "C2/m", "property": "orbital make-up of the electronic states", "method": {"name": "r²SCAN, with Löwdin's projections of the states", "program": "our DFT code", "known_error": "In our tests on 61 crystals, our DFT code and VASP agreed within 0.05 eV on a centre and 1 point on a share nine times in ten, but another choice of orbitals often changes a share by 10 to 60% of itself, and typically moves a centre by 0.1 eV, or by 0.3 for an early metal's d and 0.7 for a metal's p."}, "notes": ["Our DFT code projects the states on free atoms' orbitals, made orthogonal by Löwdin's method, and our own script averages over energy, so counts and shares are approximate.", "A shell's centre is the mean energy of the middle 80% of its filled states, over all its element's atoms, and its marks are the means around their 10% and 90% points. Its count includes its share of the bonds, so a formally empty shell has one too.", "Energies are from the Fermi level, and states are counted down to −12 eV, or −17 for Bi 6s, Bi 6p and Se 4p. A shell may have gaps between its marks, so its centre is a mean and needn't be a level. Weight in a distant band can pull a mark far out, and the centre too.", "Densities of states are of both spins, and are converged to about 5%, except beside narrow peaks and in dips. Those at the Fermi level are averaged over about 0.1 eV, so beside a steep edge they take in its tail.", "The rest of the states lies in shells that aren't named, such as most elements' outer s, or in no orbital, as between the atoms. Most metals' empty p shells aren't projected on, so their neighbours' counts and shares take in part of that weight.", "These states are calculated without spin–orbit coupling, which would split Bi 6p and Se 4p."], "structure": {"cell": {"a": 12.384, "b": 5.533, "c": 7.917, "beta": 108.3}, "sites": [["Ag", "2a", 0, 0, 0], ["Ag", "4i", 0.3347, 0, 0.6757], ["Ag", "4i", 0.347, 0, 0.1613], ["Bi", "2c", 0, 0, 0.5], ["Se", "2d", 0, 0.5, 0.5], ["Se", "4i", 0.1591, 0, 0.3031], ["Se", "4i", 0.175, 0, 0.8449]], "relaxed_in": "r²SCAN", "starting_structure": "a calculated one from the Alexandria database"}, "values": {"filled_shells": {"Ag 4d": {"electrons_per_atom": 9.8, "centre_eV": -3.9, "lower_mark_eV": -5.0, "upper_mark_eV": -2.6}, "Bi 6s": {"electrons_per_atom": 1.9, "centre_eV": -10.72, "lower_mark_eV": -14.5, "upper_mark_eV": -3.7}, "Bi 6p": {"electrons_per_atom": 2.3, "centre_eV": null, "lower_mark_eV": null, "upper_mark_eV": -1.5}, "Se 4p": {"electrons_per_atom": 4.7, "centre_eV": -3.01, "lower_mark_eV": -5.4, "upper_mark_eV": -0.7}}, "states_at_the_fermi_level_per_eV_per_atom": 0.37, "mean_states_per_eV_per_atom_in_ranges_from_the_fermi_level": {"−1.5 to 0 eV": 0.54, "−0.3 to 0 eV": 0.41, "0 to 0.3 eV": 0.33, "0 to 1.5 eV": 0.15}, "shares_at_the_fermi_level_percent": {"Se 4p": 69, "Ag 4d": 20, "Bi 6p": 2, "Bi 6s": 2, "the rest": 7}, "states_at_the_fermi_level_per_eV_per_atom_of_its_element": {"Ag 4d": 0.17, "Bi 6s": 0.076, "Bi 6p": 0.081, "Se 4p": 0.56}}, "ground_state": {"method": "r²SCAN", "program": "our DFT code", "energy_above_hull_meV_per_atom": 82, "magnetic_order": "none"}, "notes_on_the_results": {"notes": ["Part of Bi 6p lies far down, among the s bands, which pull its lower mark down to −13.0 eV, and can pull its centre too, which comes out at −4.88 eV, so neither is given as a value.", "Within 1.5 eV of the Fermi level the density of states, per eV and atom and averaged over about 0.1 eV, is highest (0.75) at −1.45 eV. Within 1.5 eV of the Fermi level it is lowest (0.012) at +0.85 eV."]}, "run_times": {"this_property": ["Our DFT code, r²SCAN single point with density of states (11 atoms, 245 k-points, 1,521-point k-mesh for the density of states): 60 s on 16 vCPUs (AMD EPYC)."]}}